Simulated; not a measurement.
{"material": "amorphous La₀.₇Nb₀.₃O₁.₈ on GaN", "family": "amorphous insulators on GaN and silicon carbide", "design": {"channel": "GaN", "host": "La", "guest": "Nb", "share": 0.3, "nitrogen": 0}, "what": "one cell of amorphous La₀.₇Nb₀.₃O₁.₈", "formula": "La24Nb10O61", "method": "Quenched from the melt with the learned potential PET-MAD, which also gave the vibrations, and relaxed with its cell in r²SCAN (our DFT code). The gap with vibrations is from one snapshot, so its difference from the gap at rest is noisy. A gap is at Γ. It passes over one filled level for every 20 anions, and up to as many empty ones that are spread over fewer than ten atoms. The optical permittivity is from r²SCAN in VASP.", "check_against_measurements": {"summary": "Barriers for holes were compared with 18 photoemission values from three groups, mostly of simple oxides on GaN. A change of insulator within one group's values was 0.63 eV off, against 1.03 eV for predicting no change, but among the metal oxides alone it was hardly better than predicting no change. Barriers for electrons failed the same check (1.6 eV off, no better than no change), and oxynitrides, the interface's own dipole and the other properties are unchecked.", "properties": {"barrier for holes": {"bar": "missed, with an error in a change of 0.63 eV, where 0.5 was allowed and predicting no change gives 1.03", "least_change_taken_as_resolved": "0.65 eV"}}, "failed": {"barrier for electrons": "an error in a change of 1.63 eV, against a bar of 0.50 and 1.60 for predicting no change"}}, "known_limit": "Against 12 measured cases on GaN and SiC, ten of this method's conduction edges were within about 0.8 eV, as often high as low. MgO's was about 3 eV too low, and that of an oxide of Al and Ti 1.5 eV too high. So a change in the barrier for electrons between insulators was no better than predicting none.", "caveats": ["By our own rule, a cell is partly crystallised if its cations' strongest Bragg peak is over half a perfect crystal's. Glassy ones have 0.15 to 0.4 of it, and some lie between.", "The hybrid's gaps of these glasses can miss those of real films by about 2 eV either way. Silica's is 9.9 eV against a measured 8.9 (Afanas'ev and Stesmans, 2000), and MgO's barriers on GaN are 2.3 eV for holes and 0.1 for electrons, against a measured 1.2 and 2.8 (Supardan and colleagues, 2019)."], "quench_ps": 13.8, "partly_crystallised": false, "density_g_cm3": 5.998, "optical_permittivity_zz": 4.364, "gap_ev": {"r2scan": 3.94, "hse06": 4.928, "dielectric_dependent_pbe0": 5.505, "dielectric_dependent_pbe0_with_vibrations": 5.188}, "cations": {"La": {"anions_around": 7.208, "median_bond_angstrom": 2.499}, "Nb": {"anions_around": 5.6, "median_bond_angstrom": 1.977}}, "largest_force_left_ev_angstrom": 0.336, "structure_from_learned_potential": {"lattice_angstrom": [[11.443, 0.0, 0.0], [0.0, 11.443, 0.0], [0.0, 0.0, 11.443]], "sites_fractional": [["O", 0.7189, 0.7347, 0.756], ["La", 0.7108, 0.907, 0.8619], ["O", 0.5647, 0.9586, 0.4761], ["O", 0.4796, 0.8717, 0.677], ["Nb", 0.5341, 0.722, 0.0382], ["O", 0.0087, 0.9661, 0.5207], ["O", 0.5566, 0.3049, 0.1275], ["O", 0.1118, 0.3069, 0.9143], ["La", 0.9287, 0.767, 0.6679], ["O", 0.0371, 0.7787, 0.2246], ["La", 0.8783, 0.7316, 0.3669], ["La", 0.576, 0.2423, 0.3606], ["La", 0.6025, 0.7415, 0.5537], ["O", 0.5652, 0.4357, 0.4214], ["O", 0.6761, 0.6419, 0.364], ["La", 0.6724, 0.2277, 0.7448], ["O", 0.3781, 0.3808, 0.7841], ["La", 0.8883, 0.7196, 0.0798], ["Nb", 0.9695, 0.2289, 0.7708], ["O", 0.0419, 0.7122, 0.9616], ["O", 0.2379, 0.6033, 0.3093], ["O", 0.3253, 0.0521, 0.6165], ["O", 0.9881, 0.12, 0.1895], ["O", 0.7332, 0.3839, 0.2709], ["La", 0.2876, 0.2001, 0.7648], ["O", 0.1171, 0.3768, 0.3716], ["Nb", 0.5432, 0.1686, 0.045], ["Nb", 0.7279, 0.485, 0.4239], ["La", 0.9169, 0.2973, 0.3099], ["O", 0.8177, 0.3551, 0.4934], ["O", 0.0214, 0.6833, 0.5033], ["O", 0.9216, 0.3131, 0.0936], ["O", 0.4643, 0.634, 0.9102], ["La", 0.414, 0.9235, 0.3389], ["La", 0.462, 0.569, 0.2932], ["O", 0.1109, 0.0872, 0.7246], ["La", 0.741, 0.4089, 0.0673], ["O", 0.0803, 0.5283, 0.1389], ["O", 0.2304, 0.9129, 0.4491], ["La", 0.0445, 0.9419, 0.9014], ["O", 0.7612, 0.149, 0.3347], ["O", 0.4096, 0.61, 0.6409], ["O", 0.9416, 0.5689, 0.7306], ["O", 0.6864, 0.7762, 0.0426], ["Nb", 0.1918, 0.4501, 0.2304], ["La", 0.8018, 0.0398, 0.159], ["O", 0.1652, 0.2983, 0.1509], ["O", 0.3795, 0.1519, 0.3812], ["O", 0.5281, 0.055, 0.1608], ["O", 0.6745, 0.1263, 0.9579], ["O", 0.3368, 0.3766, 0.3212], ["Nb", 0.0607, 0.2175, 0.0469], ["O", 0.1969, 0.5199, 0.5629], ["La", 0.4354, 0.4388, 0.9742], ["La", 0.2267, 0.706, 0.4828], ["O", 0.8405, 0.5538, 0.9685], ["O", 0.4844, 0.1373, 0.7568], ["O", 0.4881, 0.8619, 0.9424], ["O", 0.4377, 0.7634, 0.1642], ["O", 0.2316, 0.5688, 0.8004], ["O", 0.2394, 0.8464, 0.9473], ["O", 0.4006, 0.1884, 0.9724], ["O", 0.5685, 0.5642, 0.1035], ["La", 0.7874, 0.029, 0.5085], ["La", 0.3363, 0.9837, 0.0429], ["O", 0.0716, 0.3303, 0.6899], ["La", 0.197, 0.7155, 0.1222], ["La", 0.0383, 0.5077, 0.8979], ["La", 0.9959, 0.4727, 0.5502], ["O", 0.9562, 0.1398, 0.9182], ["La", 0.7396, 0.5396, 0.7841], ["O", 0.6219, 0.3865, 0.8914], ["O", 0.1583, 0.0813, 0.0159], ["O", 0.4303, 0.7376, 0.418], ["Nb", 0.156, 0.9885, 0.5898], ["O", 0.893, 0.9217, 0.7771], ["O", 0.3056, 0.3153, 0.577], ["Nb", 0.2652, 0.2613, 0.4279], ["O", 0.5948, 0.1743, 0.5532], ["O", 0.8617, 0.9291, 0.305], ["O", 0.8783, 0.9115, 0.0211], ["O", 0.7885, 0.8241, 0.5261], ["O", 0.3174, 0.5096, 0.1235], ["O", 0.6652, 0.0159, 0.6942], ["La", 0.3514, 0.7679, 0.7982], ["O", 0.2512, 0.9138, 0.2058], ["O", 0.8888, 0.5258, 0.3651], ["La", 0.0774, 0.9749, 0.3045], ["O", 0.1654, 0.8473, 0.6751], ["O", 0.8595, 0.3426, 0.8162], ["Nb", 0.308, 0.4908, 0.6788], ["O", 0.8643, 0.1618, 0.6674], ["O", 0.7283, 0.56, 0.5776], ["Nb", 0.5043, 0.0313, 0.6256], ["O", 0.1447, 0.1481, 0.4423]]}, "structure_after_r2scan": {"lattice_angstrom": [[10.895, -0.0, 0.701], [-0.0, 11.911, -0.076], [0.701, -0.076, 11.223]], "sites_fractional": [["O", 0.7166, 0.7198, 0.9048], ["La", 0.695, 0.9268, 0.8797], ["O", 0.5485, 0.9516, 0.4527], ["O", 0.4021, 0.845, 0.6421], ["Nb", 0.555, 0.7132, 0.0361], ["O", 0.0105, 0.0075, 0.4904], ["O", 0.6606, 0.2325, 0.1782], ["O", 0.1782, 0.3294, 0.9166], ["La", 0.9104, 0.7396, 0.678], ["O", 0.027, 0.7849, 0.2118], ["La", 0.9322, 0.6782, 0.3673], ["La", 0.6031, 0.2508, 0.4052], ["La", 0.607, 0.7538, 0.5329], ["O", 0.5235, 0.4521, 0.477], ["O", 0.7009, 0.6158, 0.3901], ["La", 0.6171, 0.2343, 0.7432], ["O", 0.4286, 0.3664, 0.7403], ["La", 0.8574, 0.7352, 0.0683], ["Nb", 0.9219, 0.2222, 0.7722], ["O", 0.0466, 0.7, 0.9607], ["O", 0.2129, 0.624, 0.2913], ["O", 0.3127, 0.0636, 0.5838], ["O", 0.0028, 0.1263, 0.1633], ["O", 0.7469, 0.3943, 0.3342], ["La", 0.2553, 0.2161, 0.7375], ["O", 0.1271, 0.3995, 0.3815], ["Nb", 0.561, 0.1952, 0.0546], ["Nb", 0.73, 0.4868, 0.4949], ["La", 0.9521, 0.2986, 0.3189], ["O", 0.6888, 0.3579, 0.5881], ["O", 0.0535, 0.6699, 0.5206], ["O", 0.9411, 0.3297, 0.0696], ["O", 0.4857, 0.5988, 0.9215], ["La", 0.4443, 0.9059, 0.2722], ["La", 0.4688, 0.5679, 0.3056], ["O", 0.0851, 0.094, 0.7023], ["La", 0.7483, 0.4178, 0.1212], ["O", 0.0, 0.511, 0.2265], ["O", 0.2353, 0.9149, 0.4219], ["La", 0.045, 0.9567, 0.8735], ["O", 0.7981, 0.1622, 0.3704], ["O", 0.4739, 0.6132, 0.6526], ["O", 0.9454, 0.5561, 0.7466], ["O", 0.64, 0.8294, 0.1147], ["Nb", 0.1709, 0.4876, 0.2272], ["La", 0.7946, 0.0499, 0.171], ["O", 0.1526, 0.3105, 0.1607], ["O", 0.4149, 0.2039, 0.3286], ["O", 0.5227, 0.047, 0.1187], ["O", 0.6587, 0.1307, 0.9234], ["O", 0.3389, 0.4124, 0.2546], ["Nb", 0.0818, 0.2331, 0.0378], ["O", 0.2994, 0.5432, 0.4988], ["La", 0.3812, 0.4131, 0.963], ["La", 0.2572, 0.7378, 0.5086], ["O", 0.847, 0.5416, 0.9889], ["O", 0.437, 0.0864, 0.7709], ["O", 0.4878, 0.8315, 0.9284], ["O", 0.4146, 0.7233, 0.1529], ["O", 0.2459, 0.5348, 0.7352], ["O", 0.2341, 0.8635, 0.9137], ["O", 0.4021, 0.2171, 0.0094], ["O", 0.6196, 0.5899, 0.1238], ["La", 0.7904, 0.0081, 0.5103], ["La", 0.3565, 0.0088, 0.9779], ["O", 0.0532, 0.3173, 0.7108], ["La", 0.2024, 0.7437, 0.0952], ["La", 0.0492, 0.5064, 0.9104], ["La", 0.0845, 0.4764, 0.5825], ["O", 0.9508, 0.1576, 0.9159], ["La", 0.7233, 0.5287, 0.829], ["O", 0.5902, 0.3579, 0.9912], ["O", 0.1766, 0.1077, 0.9472], ["O", 0.4525, 0.7385, 0.3946], ["Nb", 0.1499, 0.9944, 0.5699], ["O", 0.8775, 0.9086, 0.7665], ["O", 0.2897, 0.3227, 0.5413], ["Nb", 0.273, 0.2836, 0.3767], ["O", 0.5857, 0.1326, 0.573], ["O", 0.8572, 0.9432, 0.3033], ["O", 0.8701, 0.924, 0.0129], ["O", 0.82, 0.8006, 0.5128], ["O", 0.2222, 0.5318, 0.06], ["O", 0.6223, 0.9268, 0.6768], ["La", 0.3604, 0.725, 0.8099], ["O", 0.27, 0.9285, 0.1632], ["O", 0.9024, 0.4768, 0.4743], ["La", 0.0806, 0.9828, 0.282], ["O", 0.1303, 0.8643, 0.6589], ["O", 0.8048, 0.3331, 0.8178], ["Nb", 0.3931, 0.4822, 0.6172], ["O", 0.8206, 0.1429, 0.6789], ["O", 0.727, 0.5971, 0.6274], ["Nb", 0.4783, 0.9976, 0.619], ["O", 0.1517, 0.1765, 0.3735]]}, "run_times": ["r²SCAN and HSE06 on the channel's crystal in our DFT code (4 atoms): 11 s on 16 vCPUs (Intel Xeon).", "melt, quench and vibrations of the glass with PET-MAD, 6 runs (95 atoms): 1,487 to 1,831 s each on 4 vCPUs (AMD EPYC, Intel Xeon).", "r²SCAN relaxation of the glass in our DFT code, 6 runs (95 atoms): 283 to 873 s each on 16 vCPUs (AMD EPYC, Intel Xeon).", "levels of the glass in our DFT code, once with HSE06 and twice with dielectric-dependent PBE0, 6 runs (95 atoms): 254 to 528 s each on 16 vCPUs (AMD EPYC, Intel Xeon).", "melt and quench of the insulator on the channel with PET-MAD, 10 runs (278 atoms): 680 to 1,361 s each on 16 vCPUs (AMD EPYC, Intel Xeon).", "r²SCAN relaxation of the stack in our DFT code, 10 runs (368 atoms): 489 to 1,665 s each on 16 vCPUs (Intel Xeon)."]}